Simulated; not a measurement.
{"material": "amorphous Ge₂₅Sb₂₅Te₂₆Se₂₄", "family": "infrared chalcogenide glasses", "design": {"base": "Se", "second": "Ge", "second_percent": 25, "third": "Te", "third_percent": 26, "fourth": "Sb", "fourth_percent": 25}, "nominal_atomic_percent": {"Ge": 25.0, "Sb": 25.0, "Se": 24.0, "Te": 26.0}, "method": "A learned potential (a NEP) cooled 6 melts of about 100 atoms (starting temperature 1200 K) at 0.7 K/ps, under 0.3 GPa, and another, PET-MAD, annealed them. r²SCAN+rVV10 then relaxed each glass's atoms and volume at 0 K. The melts were cooled under a load, which was chosen to bring six trial glasses near their measured densities. So fast a quench leaves more disorder than a real glass has, and the composition may really crystallise or unmix. The cells were relaxed in r²SCAN+rVV10 at one k-point, without spin, first by VASP and then more tightly by our DFT code, which moved a cell's atoms by up to 0.18 Å. The density, the neighbours, the spectrum and HSE06's levels are our DFT code's, of the cells as it left them. The moduli, the formation energy and any dielectric constant are VASP's, of the cells as VASP had left them. A cell counts as relaxed if no force is over 0.15 eV/Å. A learned potential proposes how the ions follow a strain or a field, and directions in which it slides are pinned. That can leave one cell's modulus a fifth too high. The moduli are Voigt's averages, an upper bound. Neighbours are counted within 0.4 Å of the sum of their covalent radii but not across four-membered rings, and their means are over the atoms. The mean bond length averages each kind of bond's median. The formation energy is from the elements' crystals and molecules, whose runs had their own cutoff and k-meshes, with no correction. The electrons' responses are plain r²SCAN's. The spectrum is our DFT code's, of independent electrons on a 2×2×2 mesh, with the empty bands raised by HSE06's shift. Tauc's line is fitted where α is 100,000 to 400,000 per cm. The index is at 1550 nm, from that spectrum alone. The index leaves out the defects' absorption, below the Tauc gap or under 0.25 eV in r²SCAN. From that cut up to the foot of the range of Tauc's fit, or to 0.2 eV above the cut if that is higher, ε₂ is capped by a curve of Tauc's form, (1 − cut/E)², which is scaled to meet the spectrum there, so that ε₂ falls to zero with no step. That shape is a choice. The index's standard error holds the cut and the cap still. A nearly gapless cell's index can be a fifth from the others'. In plain r²SCAN the mean gap of the cells is 0.51 eV at Γ, but 0.35 eV on the spectrum's mesh, so a gap at Γ can overstate a cell's band gap.", "check_against_measurements": {"summary": "Against measurements on chalcogenide films and glasses, this method's mean error, and its root-mean-square error in a change, were: density 3% low and 4% (32 cases, and 1 with no value); Young's modulus 14% low and 20% (32 cases); index 7% high and 11% (18 cases); dielectric constant κ 4% high and 24% (8 cases, and 2 with no value); Tauc gap 22% low and 29% (27 cases). Over amorphous materials of all sorts, they were 1% high and 2% for 50 bond lengths, and 1% high and 13% for 53 coordination numbers. Between like materials the Tauc gap did no better than predicting no change. There were too few cases to judge dielectric constant κ. No formation energy or thermal conductivity was compared. The check didn't have the cap on the spectrum, or our DFT code's relaxation, spectra and levels, so the errors with those are untested.", "properties": {"density": {"bar": "met", "least_change_taken_as_resolved": "10%"}, "Young's modulus": {"bar": "missed, with an error in a change of 20%, against a bar of 13% and 44% for predicting no change", "least_change_taken_as_resolved": "22%"}, "refractive index": {"bar": "missed, with an error in a change of 11%, against a bar of 3.5% and 22% for predicting no change", "least_change_taken_as_resolved": "13%"}, "mean bond length": {"bar": "missed, with an error in a change of 2.7% among films, against a bar of 2% and 22% for predicting no change", "least_change_taken_as_resolved": "4%"}, "mean coordination number": {"bar": "missed, with an error in a change of 13% (15% among films), against a bar of 10% and 69% for predicting no change", "least_change_taken_as_resolved": "17%"}}, "failed": {"Tauc gap, between like materials": "an error in a change of 29%, against a bar of 9% and 24% for predicting no change"}}, "density_g_per_cm3": {"mean": 5.433, "standard_error": 0.027, "cells": 6}, "youngs_modulus_gpa": null, "refractive_index": {"mean": 4.318, "standard_error": 0.067, "cells": 6}, "tauc_gap_ev": {"mean": 0.698, "standard_error": 0.042, "cells": 6}, "mean_coordination": {"mean": 2.823, "standard_error": 0.012, "cells": 6}, "mean_bond_length_angstrom": {"mean": 2.67, "standard_error": 0.006, "cells": 6}, "formation_energy_ev_per_atom": {"mean": -0.034, "standard_error": 0.004, "cells": 6}, "reuss_lower_bound_on_youngs_modulus_gpa": null, "neighbours": {"Ge": {"Ge": {"number": 0.653, "median_distance_angstrom": 2.542}, "Sb": {"number": 0.487, "median_distance_angstrom": 2.722}, "Se": {"number": 1.327, "median_distance_angstrom": 2.437}, "Te": {"number": 1.227, "median_distance_angstrom": 2.678}}, "Sb": {"Ge": {"number": 0.487, "median_distance_angstrom": 2.722}, "Sb": {"number": 0.693, "median_distance_angstrom": 2.924}, "Se": {"number": 0.8, "median_distance_angstrom": 2.656}, "Te": {"number": 1.133, "median_distance_angstrom": 2.882}}, "Se": {"Ge": {"number": 1.382, "median_distance_angstrom": 2.437}, "Sb": {"number": 0.833, "median_distance_angstrom": 2.656}}, "Te": {"Ge": {"number": 1.179, "median_distance_angstrom": 2.678}, "Sb": {"number": 1.09, "median_distance_angstrom": 2.882}}}, "spectrum": {"note": "Near and below the gap it includes the defect states that so fast a quench leaves. There one cell's transition can dominate, and so coarse a mesh can exaggerate it.", "photon_energy_ev": [0.2, 0.7, 1.2, 1.7, 2.2, 2.7, 3.2, 3.7], "epsilon_2": [0.0, 3.227, 6.756, 11.565, 14.842, 16.315, 16.164, 14.676]}, "each_cells_hse06_gap_between_levels_at_gamma_ev": [0.978, 0.958, 0.5, 0.595, 0.707, 0.676], "hse06_shift_of_the_spectrum_ev": 0.276, "each_cells_refractive_index": [4.229, 4.097, 4.541, 4.451, 4.345, 4.23], "notes_on_the_results": {"why_null": "Values of youngs_modulus_gpa and reuss_lower_bound_on_youngs_modulus_gpa that aren't known to be sound are left out.", "remarks": ["Cell 1 gave no response to a field. The electrons didn't reach self-consistency.", "Cell 3 gave no response to a field. The electrons didn't reach self-consistency.", "Cell 4 gave no response to a field. As VASP had left it, its Born charges missed their sum rule by over 0.1 e an atom, as a stalled run's can, and it is left out.", "HSE06's highest filled and lowest empty levels at Γ may be a defect's.", "HSE06's shift is how much further apart it puts the six levels on each side of the gap, on average, than r²SCAN does.", "Tauc's line is fitted to the cells' mean r²SCAN spectrum of independent electrons, raised by HSE06's shift, where α is 100,000 to 400,000 cm⁻¹.", "The cells that have a spectrum have a mean density of 5.433 g/cm³.", "These cells' mean spectrum absorbs at the index's wavelength (α is about 40,000 cm⁻¹, before any cap), so that figure is the real part.", "The index depends on the place and the shape of its cut. With a linear ramp from 0.2 eV below the cut to 0.2 eV above it, in place of the cap, it would be 4.431."]}, "run_times": ["melt and quench on a learned NEP in LAMMPS, and an anneal on PET-MAD-S 1.6, 6 runs (96 to 104 atoms): 1,272 to 1,415 s each on 4 vCPUs (AMD EPYC).", "r²SCAN+rVV10 relaxation in our DFT code, 6 runs (96 to 104 atoms): 93 to 207 s each on 8 vCPUs (AMD EPYC).", "r²SCAN optical spectrum and HSE06 levels in our DFT code, 6 runs (96 to 104 atoms): 131 to 178 s each on 16 vCPUs (AMD EPYC, Intel Xeon)."]}